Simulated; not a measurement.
{"molecule": "Al(allyl)", "what": "How (allyl)aluminium ionises, takes up an electron and breaks into ions, in the gas", "formula": "C3H5Al", "ligands": {"allyl": "allyl"}, "about": "Each species is calculated as one molecule in vacuum, in its lowest form found. Molecules are chosen to fill series, and some have never been made.", "series": ["The ions of M(allyl), in the gas", "The ions of AlX, in the gas", "The ions of Al(allyl)ₙ, in the gas", "The ions of Al(allyl)Meₙ, in the gas", "Ions by the loss of allyl from M(allyl), in the gas", "Ions by the loss of X from AlX, in the gas", "Ions by the loss of allyl from Al(allyl)ₙ, in the gas", "Ions by the loss of allyl from Al(allyl)Meₙ, in the gas"], "method": {"program": "PySCF 2.15.1, with density fitting. Our own code converges most of its orbitals, by direct minimisation, moves the atoms, and does some of its sums in a faster order.", "structures": "Relaxed in ωB97X-D3(BJ) and def2-TZVP (def2-SVP on C and H past 12 atoms), with core potentials beyond Kr, and with diffuse s and p functions for an anion. Differences of its forces gave the harmonic vibrations. Hirshfeld's charges and spins rest on spherical, spin-restricted Hartree–Fock atoms in their ground configurations, with fractional fillings.", "search": "A neutral's shapes, conformers and spins were searched with the learned potential OrbMol-v2, and then with DFT. Each ion was relaxed in its likely spins, first in def2-SVP, from the neutral's structure, from forms that the potential proposed and, with up to 8 atoms, from stretched and bent ones. It's the lowest form that any start reached, even if its bonds changed. Other isomers weren't searched for, and may lie lower. For Al(allyl)⁺, a low form with other bonds that the search had passed over was then tried in ωB97M-V. Whatever its spin, such a further form is given only if, with the shared terms, it's over 0.05 eV below the first in ωB97M-V, and below it in another functional too.", "energies": "Differences of single points on those structures, with all electrons and scalar relativity (X2C), in x2c-TZVPPall with diffuse s, p and d functions (on H, x2c-TZVPall with a diffuse s). Each electronic state is the lowest found in ωB97X-D3(BJ), and the other methods start from it. Open shells are unrestricted, and so is a singlet where that was found to lower it. The main method is ωB97M-V, whose VV10 term is added after convergence, and B2GP-PLYP is a double hybrid. Each species has the spin that is lowest in ωB97M-V, unless all three other functionals put another lower. PBE0, and r²SCAN more so, tend to spread a hole or an extra electron too widely, which makes such ions too stable. An anion counts only if it holds its electron, in ωB97M-V and at its own structure, since the energy of one that doesn't depends on the basis.", "CCSD(T)": "On BHandHLYP's determinant of the same state, in x2c-QZVPPall with diffuse s to f functions (on H, x2c-TZVPPall with diffuse s and p). The empty orbitals are cut to the natural ones with fillings over about 10⁻⁴, and MP2 adds the rest. The valence is correlated, with the outer core of groups 1 to 12 and the filled d shell of groups 13 and 14. It isn't extrapolated to a complete basis.", "shared_terms": "Every method's value includes the same spin–orbit shift, from two-component X2C with Boettger's screening, in a split-valence basis, with 30% exact and 70% non-collinear Slater exchange, whose spin part is scaled where a transition metal's spin would otherwise change. In tests that scaling itself lowered a state by up to 0.14 eV (2% of an ionisation energy), and which states had it isn't recorded. The shift can also miss much of a degenerate level's lowering, which matters most in small radicals of heavy metals. Adiabatic values and thresholds are for 0 K, with the same unscaled zero-point energies. Vertical ones have none. An affinity is positive where the anion lies below the neutral.", "neutrals_whose_search_was_refined_in_PBE0-D3(BJ)_in_dft": ["allyl"]}, "checks_against_measurements": ["On 58 measured vertical ionisation energies of main-group molecules (all closed-shell, and mostly halides, hydrides and organics), ωB97M-V is off by a mean of 0.14 eV (1.3%), which passes the limit of 3% that was set beforehand, as do its trends. It had no case like this one, so this counts as unchecked.", "On 34 measured adiabatic ionisation energies of main-group molecules (mostly small hydrides, halides and alkyls, and none of Ga, In, Sn or Zn), ωB97M-V is off by a mean of 0.16 eV (1.6%), which passes the limit of 3% that was set beforehand, as do its trends. It had no case like this one, so this counts as unchecked.", "On 16 measured thresholds of dissociative ionisation (of halomethanes, three hydrides and three carbonyls), ωB97M-V is off by a mean of 0.25 eV (2.1%), which passes the limit of 3% that was set beforehand, as do its trends. It had no case like this one, so this counts as unchecked.", "Vertical affinities and the other thresholds have no check of their own."], "check_of_the_search": "120 of these molecules, of up to 25 atoms, were drawn at random and calculated again from other starts, with twice the search. Of 63 main-group ones, 59 kept their ionisation energies and adiabatic affinity within 0.05 eV (about 0.5% of an ionisation energy), and in 1 a value changed by over 0.2 eV or only one search found the ion. Of 57 with a transition metal, 54 kept their ionisation energies and adiabatic affinity within 0.05 eV (about 0.5% of an ionisation energy), and in none a value changed by over 0.2 eV or only one search found the ion.", "check_in_a_second_code": "Psi4 1.11 repeated ωB97M-V's single points for 56 small molecules drawn at random, from its own first guess and with no search for the electronic state. Of 99 adiabatic ionisation energies and affinities, 88 agree within 0.02 eV (about 0.2% of an ionisation energy, or 1% of an affinity), and 9 differ by over 0.1 eV. In 8 of those Psi4's total energies are the higher, as they would be if it stopped in a higher state. The median difference is 0.3 meV. ", "ionisation": {"vertical_ionisation_energy": {"eV": {"ωB97M-V": 8.16, "PBE0-D3(BJ)": 8.01, "r²SCAN-D4": 7.89, "B2GP-PLYP-D3(BJ)": 8.04, "CCSD(T)": 8.15}, "agreement": "They agree on its sign, and span 0.27 eV (3% of ωB97M-V's).", "of_which_eV": {"spin–orbit": 0.0}}, "adiabatic_ionisation_energy": {"the_ion_is": "rearranged", "eV": {"ωB97M-V": 7.52, "PBE0-D3(BJ)": 7.52, "r²SCAN-D4": 7.56, "B2GP-PLYP-D3(BJ)": 7.51, "CCSD(T)": 7.67}, "agreement": "They agree on its sign, and span 0.16 eV (2% of ωB97M-V's).", "of_which_eV": {"zero-point": -0.01, "spin–orbit": 0.0}}, "the_ion's_relaxation_from_the_neutral's_structure_in_ωB97M-V_eV": -0.63, "the_orbital_that_is_emptied_in_ωB97M-V": {"percent_on": {"Al 3s": 63, "C 2p": 18, "Al 3p": 15}, "rms_radius_Å": 1.9, "without_that_electron_it_is_a": "doublet"}, "notes": ["Al(allyl)⁺ has 2 stretched or broken Al–C bonds (2.87, 3.54 Å).", "A spectrum is unlikely to show the adiabatic value, since that form is so unlike the neutral, and a barrier may lie between them.", "In the search's def2-SVP, the lowest form with the neutral's bonds is a doublet 0.2 eV higher, which may not be a minimum."]}, "attachment": {"notes": ["At the neutral's structure, Al(allyl)⁻ isn't bound in these calculations, so no vertical affinity is given.", "The lowest form found of Al(allyl)⁻ doesn't hold its electron in ωB97M-V."]}, "breaking": {"a_threshold_is": "The least energy that an electron has to bring, for two parts at rest in their lowest forms. An ion can appear later than that, since no barrier or rate of breaking is calculated, and attachment happens only at the molecule's resonances, which aren't calculated either. A negative threshold means that the step gives out energy. To break a bond into neutrals or an ion pair, an electron usually has to excite the molecule first, which can take several eV more than the energy given. Only the breaks that are listed were calculated, and another, such as one within a ligand or the loss of H2 or HX, may need less.", "breaks": [{"parts": [{"species": "Al", "name": "aluminium atom", "spins": {"Al": "doublet", "Al⁺": "singlet", "Al⁻": "triplet"}, "in_ωB97M-V_eV": {"adiabatic ionisation energy": 5.66, "adiabatic electron affinity": 0.32}}, {"species": "allyl", "name": "allyl radical", "spins": {"allyl": "doublet", "allyl⁺": "singlet", "allyl⁻": "singlet"}, "in_ωB97M-V_eV": {"adiabatic ionisation energy": 8.01, "adiabatic electron affinity": 0.49}}], "thresholds": [{"bond dissociation energy at 0 K": "Al(allyl) → Al + allyl", "eV": {"ωB97M-V": 2.75, "PBE0-D3(BJ)": 2.62, "r²SCAN-D4": 2.56, "B2GP-PLYP-D3(BJ)": 2.63, "CCSD(T)": 2.66}, "agreement": "They agree on its sign, and span 0.19 eV (7% of ωB97M-V's).", "of_which_eV": {"zero-point": -0.07, "spin–orbit": -0.01}}, {"dissociative ionisation": "e⁻ + Al(allyl) → Al⁺ + allyl + 2 e⁻", "eV": {"ωB97M-V": 8.41, "PBE0-D3(BJ)": 8.71, "r²SCAN-D4": 8.72, "B2GP-PLYP-D3(BJ)": 8.51, "CCSD(T)": 8.62}, "agreement": "They agree on its sign, and span 0.31 eV (4% of ωB97M-V's).", "of_which_eV": {"zero-point": -0.07, "spin–orbit": 0.0}, "dissociation_energy_of_Al(allyl)⁺_into_these_in_ωB97M-V_eV": 0.89}, {"dissociative ionisation": "e⁻ + Al(allyl) → Al + allyl⁺ + 2 e⁻", "eV": {"ωB97M-V": 10.76, "PBE0-D3(BJ)": 10.81, "r²SCAN-D4": 10.86, "B2GP-PLYP-D3(BJ)": 10.6, "CCSD(T)": 10.75}, "agreement": "They agree on its sign, and span 0.26 eV (2% of ωB97M-V's).", "of_which_eV": {"zero-point": 0.0, "spin–orbit": -0.01}, "dissociation_energy_of_Al(allyl)⁺_into_these_in_ωB97M-V_eV": 3.25}, {"dissociative attachment": "e⁻ + Al(allyl) → Al⁻ + allyl", "eV": {"ωB97M-V": 2.43, "PBE0-D3(BJ)": 2.12, "r²SCAN-D4": 1.97, "B2GP-PLYP-D3(BJ)": 2.33, "CCSD(T)": 2.22}, "agreement": "They agree on its sign, and span 0.46 eV (19% of ωB97M-V's).", "of_which_eV": {"zero-point": -0.07, "spin–orbit": 0.0}}, {"dissociative attachment": "e⁻ + Al(allyl) → Al + allyl⁻", "eV": {"ωB97M-V": 2.26, "PBE0-D3(BJ)": 2.22, "r²SCAN-D4": 2.22, "B2GP-PLYP-D3(BJ)": 2.16, "CCSD(T)": 2.18}, "agreement": "They agree on its sign, and span 0.10 eV (4% of ωB97M-V's).", "of_which_eV": {"zero-point": -0.14, "spin–orbit": -0.01}}, {"ion pair": "e⁻ + Al(allyl) → Al⁺ + allyl⁻ + e⁻", "eV": {"ωB97M-V": 7.92, "PBE0-D3(BJ)": 8.31, "r²SCAN-D4": 8.38, "B2GP-PLYP-D3(BJ)": 8.04, "CCSD(T)": 8.15}, "agreement": "They agree on its sign, and span 0.46 eV (6% of ωB97M-V's).", "of_which_eV": {"zero-point": -0.14, "spin–orbit": 0.0}}]}], "notes": ["In ωB97M-V the lowest dissociative ionisation here is e⁻ + Al(allyl) → Al⁺ + allyl + 2 e⁻, at 8.41 eV. It's the lowest in the other methods too.", "In ωB97M-V the lowest dissociative attachment here is e⁻ + Al(allyl) → Al + allyl⁻, at 2.26 eV. Another is lower in PBE0-D3(BJ) and r²SCAN-D4."]}, "structures": [{"species": "Al(allyl)", "spin": "singlet", "spins_relaxed": ["singlet", "triplet"], "starts_relaxed": {"by the learned potential": 30, "by DFT": 3}, "in_ωB97X-D3(BJ)": {"parts": [{"part": "Al", "count": 1, "Hirshfeld_charge_e": 0.18}, {"part": "allyl", "count": 1, "distances_Å": {"Al–C": [2.235, 2.254, 2.289]}, "Hirshfeld_charge_e": -0.18}], "zero_point_energy_eV": 1.876, "atoms_Å": "Al 0.000 0.000 0.000; C -0.264 1.918 1.154; C 0.552 1.092 1.934; C 1.672 0.419 1.423; H -1.194 2.302 1.553; H 0.183 2.520 0.363; H 0.103 0.674 2.835; H 2.192 -0.309 2.030; H 2.284 0.907 0.664"}}, {"species": "Al(allyl)⁺", "spin": "doublet", "⟨S²⟩_in_ωB97M-V": 0.78, "starts_relaxed": {"by the learned potential": 14, "by DFT": 4}, "in_ωB97X-D3(BJ)": {"parts": [{"part": "Al", "count": 1, "Hirshfeld_charge_e": 0.67, "Hirshfeld_spin": 0.26}, {"part": "allyl", "count": 1, "distances_Å": {"Al–C": [2.259, 2.865, 3.54]}, "Hirshfeld_charge_e": 0.33, "Hirshfeld_spin": 0.74}], "zero_point_energy_eV": 1.862, "atoms_Å": "Al 0.000 0.000 0.000; C 1.443 0.818 1.534; C 0.589 1.746 2.194; C -0.211 1.404 3.243; H 2.220 1.186 0.866; H 1.653 -0.138 2.017; H 0.566 2.768 1.825; H -0.836 2.139 3.735; H -0.220 0.393 3.642"}}], "run_times": ["search over shapes, conformers and spins, with the learned potential OrbMol-v2 (9 atoms): 33 s on 4 vCPUs (AMD EPYC).", "ωB97X-D3(BJ) relaxations of a neutral species, with its vibrations, and its single points in four functionals and with spin–orbit coupling, and its ions at that structure, its Hartree–Fock orbitals and its dipole in small fields, in PySCF, 3 runs (1 to 9 atoms): 32 to 343 s each on 4 vCPUs (AMD EPYC).", "CCSD(T) in a quadruple-zeta basis, in PySCF, 8 runs (1 to 9 atoms): 8 to 180 s each on 4 vCPUs (AMD EPYC, Intel Xeon).", "search over the ions' shapes, conformers and spins, with the learned potential OrbMol-v2, 2 runs (8 to 9 atoms): 30 to 38 s each on 4 vCPUs (AMD EPYC).", "ωB97X-D3(BJ) relaxations of a cation, with its vibrations, and its single points in four functionals and with spin–orbit coupling, in PySCF, 3 runs (1 to 9 atoms): 9 to 493 s each on 4 vCPUs (AMD EPYC, Intel Xeon).", "ωB97X-D3(BJ) relaxations of an anion, in PySCF (9 atoms): 534 s on 4 vCPUs (AMD EPYC).", "ωB97X-D3(BJ) relaxations of a cation, with a single point in ωB97M-V, in PySCF (9 atoms): 41 s on 4 vCPUs (AMD EPYC).", "ωB97X-D3(BJ) relaxations of an anion, with its vibrations, and its single points in four functionals and with spin–orbit coupling, in PySCF, 2 runs (1 to 8 atoms): 21 to 205 s each on 4 vCPUs (AMD EPYC)."]}